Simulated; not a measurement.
{"formula": "YRu2SiP", "space_group": "I4mm", "property": "Mössbauer parameters", "of": {"nucleus": "99Ru"}, "method": {"name": "r²SCAN", "program": "dft", "known_error": "In our tests its isomer shifts missed 11 measured ones by 0.06 mm/s on average, of a range of 1.9."}, "notes": ["The parameters are for atoms at rest. Velocities are for the γ ray of 89.4 keV. The coupling is eQVzz, for the excited level's tabulated quadrupole moment Q of +231 mb (Stone, IAEA, INDC(NDS)-0833, 2021).", "The isomer shift is against Ru metal, from the density at the nucleus by a straight line that is fitted to the measured shifts of 11 sites. Four of those are complex ions, which we calculated in salts of our own choice. We haven't compared this nucleus's calculated couplings with measured ones."], "structure": {"cell": {"a": 4.095, "c": 9.533}, "sites": [["Y", "2a", 0, 0, 0], ["Ru", "4b", 0, 0.5, 0.246], ["Si", "2a", 0, 0, 0.3712], ["P", "2a", 0, 0, 0.6289]], "relaxed_in": "r²SCAN", "starting_structure": "a calculated one from the Open Quantum Materials Database"}, "values": {"sites": {"Ru": {"isomer_shift_mm_per_s": -0.35, "quadrupole_coupling_mm_per_s": 0.2, "Vzz_1e21_V_per_m2": 2.58, "asymmetry": 0.53, "Vzz_axis": "along c"}}}, "ground_state": {"method": "r²SCAN", "program": "dft", "energy_above_hull_meV_per_atom": 0, "magnetic_order": "none"}, "notes_on_the_results": {"notes": ["By Löwdin's projections, Ru's d orbitals hold 7.56 electrons, and dxy + dx²−y² − (dxz + dyz)/2 − dz² is −0.18, with z along the axis of Vzz. These counts move charge from anions to cations, so they compare only between sites with like neighbours, and to about 0.03 electron. A positive imbalance makes Vzz more positive, but uneven p orbitals, which aren't counted, often outweigh it."]}, "run_times": {"this_property": ["r²SCAN single point with electric field gradients, 2 runs (5 atoms): 16 s (2,304 k-points) and 25 s (4,800 k-points) on 4 vCPUs (AMD EPYC).", "r²SCAN single point (5 atoms, 1,152 k-points): 13 s on 4 vCPUs (AMD EPYC).", "Together these used 3.6 vCPU-minutes."]}}